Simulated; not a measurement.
{"formula": "ScHf3", "space_group": "Pmm2", "property": "relaxed structure and formation energy", "method": {"name": "r²SCAN", "program": "dft", "known_error": "On alloys and other crystals with few anions or none in our tests, it missed measured formation enthalpies by 0.05 eV per atom and volumes by 1.5% on average. Its competing phases and elements may have used any of our builds. Put on one zero, their energies agreed within 0.13 meV per atom in nine of ten, but about one magnetic run in fifty ended in another state."}, "notes": ["A learned potential took the relaxation's first steps, and DFT finished it. No distortion of lower symmetry was looked for, except any that an order of spins or orbitals brings, so the crystal may be unstable against one.", "The values with spin–orbit coupling rest on a further run, with no atom moved. All the others leave it out.", "The hull is built from a list of measured and predicted phases of these elements, in the same method. Most of those were relaxed by a learned potential and then loosely by DFT, which in a few left the potential's cell as it was.", "In our tests the cohesive energies of 22 transition metals missed by 0.4 eV per atom on average, and a compound carries its elements' errors in proportion.", "The states at the Fermi level are averaged over about 0.1 eV.", "A label such as Hf1 counts that element's sites, in the structure's order.", "The formation energy is relative to hcp Sc (ferromagnetic in r²SCAN, unlike the real metal; the moments lower that metal by about 40 meV per Sc atom) and hcp Hf."], "structure": {"cell": {"a": 3.214, "b": 5.041, "c": 5.597}, "sites": [["Sc", "1a", 0, 0, 0], ["Hf", "1b", 0, 0.5, 0.3313], ["Hf", "1c", 0.5, 0, 0.4956], ["Hf", "1d", 0.5, 0.5, 0.825]], "relaxed_in": "r²SCAN", "before_relaxation": {"source": "a calculated one from the Alexandria database", "space_group": "Pmm2", "cell": {"a": 3.206, "b": 5.047, "c": 5.592}, "sites": [["Sc", "1a", 0, 0, 0], ["Hf", "1b", 0, 0.5, 0.3312], ["Hf", "1c", 0.5, 0, 0.4959], ["Hf", "1d", 0.5, 0.5, 0.8251]]}}, "values": {"formation_energy_eV_per_atom": 0.004, "energy_above_hull_meV_per_atom": 9, "cohesive_energy_eV_per_atom": 5.77, "band_gap_eV": 0.0, "states_at_fermi_level_per_eV_per_atom": 0.65, "unenhanced_sommerfeld_coefficient_mJ_per_K2_per_mol_of_atoms": 1.54, "density_g_per_cm3": 10.63, "volume_Å3_per_atom": 22.67, "magnetic_order": "none", "formation_energy_with_spin_orbit_eV_per_atom": 0.001, "band_gap_with_spin_orbit_eV": 0.0, "states_at_fermi_level_with_spin_orbit_per_eV_per_atom": 0.66, "dimensions_of_bonding": 3, "is_polar": true, "nearest_neighbours_Å": {"Hf–Hf": 3.12, "Sc–Hf": 3.13}, "neighbours": {"Sc": "10 Hf at 3.13 to 3.25 Å and 2 Sc at 3.21 Å [anticuboctahedron]", "Hf1": "10 Hf at 3.13 to 3.26 Å and 2 Sc at 3.13 Å [anticuboctahedron]", "Hf2": "8 Hf (2 at 3.12, 4 at 3.13 and 2 at 3.21 Å) and 4 Sc (2 at 3.21 and 2 at 3.25 Å) [anticuboctahedron]", "Hf3": "8 Hf at 3.12 to 3.26 Å and 4 Sc at 3.15 Å [anticuboctahedron]"}, "lowest_mixture_of_other_formulas": [{"formula": "ScHf5", "space_group": "P-62m", "share_of_atoms": 0.9, "formation_energy_eV_per_atom": -0.006, "structure_is_from": "the Materials Project"}, {"formula": "Sc", "share_of_atoms": 0.1}], "energy_above_that_mixture_meV_per_atom": 9}, "notes_on_the_results": {"notes": ["Another structure of this formula, one from the Materials Project in space group P6_3/mmc, lies 2 meV per atom above the crystal, which counts as a tie, and has nearly the same volume.", "No lower state came from starting with parallel spins."]}, "run_times": {"relaxation_and_ground_state": ["The learned potential PET-MAD, first guess at the structure, which DFT may not use (4 atoms): 10 s on 4 vCPUs (Intel Xeon).", "r²SCAN single point, 4 runs (4 atoms): from 8 s (90 k-points, spin-polarised) to 23 s (360 k-points, spin-polarised, light settings) on 4 vCPUs, summing to 59 s.", "r²SCAN relaxation (4 atoms, 400 k-points, 5 steps): 23 s on 4 vCPUs (Intel Xeon).", "r²SCAN relaxation (4 atoms, 2,340 k-points, 4 steps): 31 s on 16 vCPUs (Intel Xeon).", "r²SCAN single point with band energies (4 atoms, 480 k-points, bands at 386 k-points): 48 s on 4 vCPUs (Intel Xeon).", "r²SCAN single point with density of states (4 atoms, 1,728 k-points): 68 s on 4 vCPUs (Intel Xeon).", "r²SCAN+SOC single point with density of states (4 atoms, 1,728 k-points): 79 s on 16 vCPUs (Intel Xeon).", "Together these used 43 vCPU-minutes."]}}